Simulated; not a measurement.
{"formula": "RhPd2Ag", "space_group": "R-3m", "property": "magnetocrystalline anisotropy and orbital moments", "method": {"name": "r²SCAN with spin–orbit coupling, in the projected form, by second variation, summed by tetrahedra", "program": "dft", "known_error": "On 20 ferromagnetic metals in our tests, given their measured structures and orders, it had the measured easy direction for 16 and the anisotropy constant within a factor of two for 10, but another order can reverse its sign. r²SCAN has no unique form for spins that can tilt. On 60 random magnets with small cells, in the DFT code but with smearing, older PAW data and coarser k-meshes, the spin–orbit part in its multicollinear form, which we trust less, differed from the projected form's by a median of 21%, and had the other sign for 6. In the projected form, second variation came within 10% of self-consistent runs for 56 of the 58 of those that had both."}, "notes": ["The anisotropy field is 2K/M, the magnetic hardness is √(K/μ₀M²), and the bound on the energy product is for a coercivity as large as that field.", "The anisotropy is for 0 K, and includes the dipolar energy. We haven't tested the orbital moments against measurements.", "The remaining notes are on the crystal's structure and ground state.", "r²SCAN can give a metal moments that are too large, or that the real one lacks, and can choose the wrong order."], "caution": "The crystal's structure or ground state is in some doubt; see the notes after the results.", "values": {"anisotropy_constant_MJ_per_m3": 4.57, "anisotropy_energy_meV_per_magnetic_atom": 1.7, "easy_axis": "c", "direction_is_clear_of_the_k_point_error": true, "anisotropy_field_T": 32, "magnetic_hardness_parameter": 6.59, "bound_on_the_energy_product_kJ_per_m3": 26, "spin_magnetisation_T": 0.36, "orbital_moments_μB": {"spins along c": {"Rh": 0.099, "Pd": 0.042}, "spins along a": {"Rh": 0.102, "Pd": 0.039}}}, "structure": {"cell": {"a": 2.777, "c": 27.367}, "sites": [["Rh", "3a", 0, 0, 0], ["Pd", "6c", 0, 0, 0.2526], ["Ag", "3b", 0, 0, 0.5]], "relaxed_in": "r²SCAN", "starting_structure": "a calculated one from the Alexandria database"}, "ground_state": {"method": "r²SCAN", "program": "dft", "energy_above_hull_meV_per_atom": 78, "magnetic_order": "ferromagnetic"}, "notes_on_the_results": {"notes": ["Spin–orbit coupling is added to the collinear state by second variation. In r²SCAN the spin moments within atomic spheres are Rh 1.22, Pd 0.36 μB. The magnetic atoms are taken to be those of Rh.", "The easy axis is c. Spins at right angles to it, along a, cost 1.74 meV per magnetic atom more, so K = 4.57 MJ/m³, to within about 0.20 from the k-points and how they are summed.", "In meV per magnetic atom, the energy along a less that along c is made of +1.60 from spin–orbit coupling in second variation with smearing, +0.15 from removing the smearing and −0.02 from the dipolar fields between the atoms (without a sample's shape). Half the change in each element's spin–orbit energy is Rh +1.13, Pd +0.36, Ag +0.07. That splits what two elements cause together equally between them, and would add up to the first part if second order were exact.", "Orbital moments are means over a site's atoms, projected on orthogonalised (Löwdin) atomic orbitals, in second variation, and positive where parallel to the atom's spin.", "The dipolar part is summed over the spin density of the run without spin–orbit coupling. It leaves out each atom's field on itself, taking an atom to be all the points that lie nearest to it.", "In its projected form, r²SCAN sees the spin density only along the direction that is being tested, so a tilt of the spins away from that direction has no exchange field.", "The finest k-mesh has 5,400 points. The directions' energies are summed on it by tetrahedra, which have no smearing but converge more slowly with the k-mesh. The density, the spin and orbital moments and the elements' shares have a Gaussian smearing of 0.1 eV. The PAW data and the cutoff, of 495 eV, are the defaults of the DFT code.", "The remaining notes are on the crystal's structure and ground state.", "The ground state leaves out spin–orbit coupling, which is strong on Rh, and can change or remove the moments, and with them the order and any gap."]}, "run_times": {"this_property": ["r²SCAN single point (4 atoms, 675 k-points, spin-polarised): 12 s on 4 vCPUs (Intel Xeon).", "NumPy and SciPy, dipolar sum over the spin density: 1 s on 4 vCPUs (Intel Xeon).", "r²SCAN single point with force-theorem magnetic anisotropy, continued from the converged state (4 atoms, 675 k-points, 5,400-point k-mesh for the non-self-consistent bands, spin-polarised): 92 s on 4 vCPUs (Intel Xeon).", "Together these used 7.0 vCPU-minutes."]}}